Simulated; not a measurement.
{"formula": "TbAuSn", "space_group": "P6_3mc", "property": "electric field gradients and quadrupole couplings", "method": {"name": "r²SCAN", "program": "our DFT code", "known_error": "These runs use's own PAW data, which differ from the ground state's."}, "notes": ["The gradients are for atoms at rest. Vzz is the tensor's principal value of largest size. A coupling is the size of eQVzz/h, for the isotope's tabulated quadrupole moment Q (Stone, IAEA, INDC(NDS)-0833, 2021).", "Spin–orbit coupling is left out, which can move the gradients at and beside Au and Sn. In our tests it moved some heavy elements' by next to nothing, and Bi's in Bi₂Se₃ by over half.", "In our tests on five metals of lanthanides with 4f in the core, each relaxed in both codes, our DFT code's and VASP's gradients at atoms other than the lanthanide and Pt differed by up to a quarter, and small ones and their asymmetries by more.", "Any hyperfine field from the 4f moments of Tb is left out.", "The remaining notes are on the crystal's structure and ground state.", "A real form can lie above another if it is made at high pressure or temperature. DFT can also misrank two forms, as r²SCAN puts rutile above anatase, and hcp Co above bcc.", "Tb is calculated as trivalent, with its 4f electrons held in the core, so their moment and levels are left out. Its PAW file is pslibrary's, regenerated with an added f projector that was set by agreement with VASP.", "The ground state's values with spin–orbit coupling are our DFT code's without it, plus the changes that VASP finds in r²SCAN, since our DFT code can't add it with our PAW files that hold 4f electrons in the core."], "caution": "Some of these results are doubtful; see the notes after them.", "structure": {"cell": {"a": 4.673, "c": 7.479}, "sites": [["Tb", "2a", 0, 0, 0], ["Au", "2b", "1/3", "2/3", 0.1701], ["Sn", "2b", "1/3", "2/3", 0.7741]], "relaxed_in": "r²SCAN", "starting_structure": "a calculated one from the Materials Project"}, "values": {"sites": {"Tb": {"Vzz_1e21_V_per_m2": null}, "Au": {"Vzz_1e21_V_per_m2": 3.77, "asymmetry": 0.0, "Vzz_axis": "along c (towards a neighbouring Sn)", "isotope": "197Au", "quadrupole_coupling_size_MHz": 49.9, "highest_NQR_line_MHz": 24.9}, "Sn": {"Vzz_1e21_V_per_m2": 9.37, "asymmetry": 0.0}}}, "ground_state": {"method": "r²SCAN", "program": "our DFT code", "energy_above_hull_meV_per_atom": 52, "magnetic_order_without_4f_moments": "none"}, "notes_on_the_results": {"notes": ["In 10²¹ V/m², Vzz comes out as +0.54 (asymmetry 0.00) at Tb. That isn't given as a value, since the 4f electrons are frozen as a round shell, which leaves out their own gradient.", "By Löwdin's projections in our DFT code, Au's d orbitals hold 9.58 electrons, and dxy + dx²−y² − (dxz + dyz)/2 − dz² is −0.06, with z along the axis of Vzz. These counts move charge from anions to cations, so they compare only between sites with like neighbours, and to about 0.03 electron. A positive imbalance makes Vzz more positive, but uneven p orbitals, which aren't counted, often outweigh it.", "The gradient at Au is less sure than the known error says. Those of linear gold(I) were 11 to 38% too small, and those of square-planar gold(III) up to 1.9 mm/s off, most of all where the measured one is near zero.", "At Sn, a coarser mesh of k-points may change the gradient by up to a quarter, or by 0.04 × 10²¹ V/m² where it is small.", "The remaining notes are on the crystal's structure and ground state.", "The crystal lies 52 meV per atom above another structure of this formula, one built by analogy with a form of GdAuSn, in space group F-43m."]}, "run_times": {"this_property": ["Our DFT code, r²SCAN single point with electric field gradients (6 atoms, 3,300 k-points): 43 s on 4 vCPUs (Intel Xeon).", "Our DFT code, r²SCAN single point with electric field gradients on a coarser k-mesh as a check (6 atoms, 1,764 k-points): 42 s on 4 vCPUs (Intel Xeon).", "Our DFT code, r²SCAN single point (6 atoms, 847 k-points): 19 s on 4 vCPUs (AMD EPYC).", "Together these used 6.9 vCPU-minutes."]}}